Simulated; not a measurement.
{"reaction": "[Zn(SiH3)2]2 → 2 Zn(SiH3)2", "what": "Splitting the dimer of bis(silyl)zinc, in the gas", "ligands": {"SiH3": "silyl"}, "about": "Each species is calculated as one uncharged molecule in vacuum, in its lowest form found, whatever its form in a real solid, liquid or vapour. Molecules are chosen to fill series, and some have never been made.", "series": ["Splitting the dimer of ZnZ2, in the gas"], "method": {"program": "The DFT code, in Gaussian basis sets, with all electrons and scalar relativity (X2C).", "structures": "Shapes, conformers and spins were searched with the learned potential OrbMol-v2. The lowest few of each spin were then relaxed in PBE0-D3(BJ), which also gave the harmonic vibrations. That used x2c-TZVPPall on C and H, and the energies' basis on other atoms.", "energies": "Single points on those structures, each with a search for lower electronic states, in x2c-TZVPPall (quadruple zeta from K on) with added diffuse functions, and with no counterpoise correction. Open shells are unrestricted, and so is a singlet where that lowers it. Each species has the spin that is lowest in ωB97M-V, which is the main method. ωB97M(2) is a double hybrid.", "CCSD(T)": "On restricted Hartree–Fock orbitals, in x2c-TZVPPall, plus MP2's change on going to x2c-QZVPPall with added diffuse functions. Hf to Hg instead have cc-pwCVTZ-PP and cc-pwCVQZ-PP, with core potentials. The valence is correlated, with any shells just under it, and the rest is frozen. It isn't extrapolated to a complete basis.", "thermal_terms": "An ideal gas at 1 bar, of rigid rotors with PBE0-D3(BJ)'s unscaled harmonic vibrations. The entropy of modes under about 100 cm⁻¹ is damped by Grimme's formula. Only one conformer counts, so entropies and free energies of floppy molecules are rough. All the methods share these terms, and the spin–orbit shift.", "charges_and_bond_orders": "Intrinsic charges and spin populations come from the DFT code's own form of intrinsic atomic orbitals, and bond orders are Wiberg–Mayer indices in similar orbitals.", "spin_orbit_coupling": "Only degenerate radicals' first-order lowering is counted, from their PBE0 orbitals, or for a free atom from the DFT code's built-in PBE atom."}, "check_against_measurements": "This reaction counts as unchecked, as the check had too few cases like it. On 20 measured enthalpies of splitting dimers (halides of Li, Na, K, Al, Ga, In, Sn and Fe, and Al2Me6), ωB97M-V is off by a mean of 5 kJ/mol (3.1%), and passes the marks that were set beforehand.", "check_of_the_search": "Of 139 random reactions that were searched again, with 2.5 times the effort and other random starts, 0 of 263 species and 2 of 32 saddles came out over 4 kJ/mol lower. The largest fall in a barrier was 41 kJ/mol (13%). The reaction enthalpies moved by a mean of 0.1 kJ/mol (0.04%). That leaves out 1 whose repeat hadn't ended.", "products_less_reactants": {"enthalpy_at_298_K_kJ_per_mol": {"ωB97M-V": 27.6, "PBE0-D3(BJ)": 36.9, "r²SCAN-D4": 42.1, "ωB97M(2)": 30.5, "CCSD(T)": 37.0}, "agreement": "The 5 values agree on its sign. They span 15 kJ/mol, or 53% of ωB97M-V's.", "its_parts_kJ_per_mol": {"ωB97M-V electronic energy": 32.5, "spin–orbit shift": 0.0, "PBE0-D3(BJ) zero-point energy": -3.1, "heating to 298 K": -1.7}, "PBE0-D3(BJ)_entropy_at_298_K_J_per_mol_K": 133, "ωB97M-V_Gibbs_energy_at_1_bar_kJ_per_mol": {"298 K": -12, "500 K": -42, "700 K": -71}, "D3(BJ)_dispersion's_part_of_PBE0's_value_kJ_per_mol": 24.1}, "ceilings_on_the_rate": {"method": "A rough ceiling, as no path was searched: the equilibrium constant, times the rate at which the two products would rejoin if every collision of hard spheres 5 Å across did so, and at most kT/h. A barrier to rejoining, a change of spin or the need to line up makes the real rate lower, perhaps by powers of ten. It's the forward rate alone, in the high-pressure limit, so a small molecule at a reactor's pressure can be far slower, and a surface far faster. The rates aren't checked against measurements, and an error of 10 kJ/mol changes one 8-fold at 300 °C. The methods share their entropies, whose error can be tenfold too, and isn't in the spread.", "200 °C": {"log10_of_the_rate_per_s": {"ωB97M-V": 13.0, "PBE0-D3(BJ)": 12.5, "r²SCAN-D4": 12.0, "ωB97M(2)": 13.0, "CCSD(T)": 12.5}, "spread_across_methods_in_powers_of_ten": 1.0, "at the cap that kT/h sets": ["ωB97M-V", "ωB97M(2)"]}, "300 °C": {"log10_of_the_rate_per_s": {"ωB97M-V": 13.1, "PBE0-D3(BJ)": 13.1, "r²SCAN-D4": 12.8, "ωB97M(2)": 13.1, "CCSD(T)": 13.1}, "spread_across_methods_in_powers_of_ten": 0.3, "at the cap that kT/h sets": ["ωB97M-V", "PBE0-D3(BJ)", "ωB97M(2)", "CCSD(T)"]}, "400 °C": "In every method it's at the cap that kT/h sets, 10^13.1 per s, so the energies don't limit it."}, "species": [{"species": "[Zn(SiH3)2]2", "name": "bis(silyl)zinc dimer", "formula": "H12Si4Zn2", "spin": "singlet", "starts_relaxed": {"by the learned potential": 40, "by DFT, until clearly higher": 5}, "in_PBE0-D3(BJ)": {"bonds_to_the_centre": [{"ligand": "SiH3", "count": 2, "distances_Å": {"Zn–Si": 2.364}, "bond_order": 0.61, "relaxed_force_constant_N_per_m": 130, "ligand's_intrinsic_charge_e": -0.45}, {"ligand": "SiH3", "count": 1, "binds": "bridging", "distances_Å": {"Zn–Si": [2.402, 2.99]}, "sum_of_those_bonds'_orders": 0.58, "ligand's_intrinsic_charge_e": -0.54}, {"ligand": "SiH3", "count": 1, "binds": "bridging", "distances_Å": {"Zn–Si": [2.406, 2.962]}, "sum_of_those_bonds'_orders": 0.58, "ligand's_intrinsic_charge_e": -0.53}], "angles_degrees": {"Si–Zn–Si": [93, 97, 169]}, "distance_between_the_centres_Å": 2.717, "bond_order_between_the_centres": 0.0, "centre's_charge_e": {"intrinsic": 0.99, "Bader": 0.28}, "dipole_moment_D": 1.04, "highest_filled_level_eV": -7.11, "orbital_gap_eV": 4.54, "zero_point_energy_kJ_per_mol": 255.4, "entropy_at_298_K_J_per_mol_K": 541, "strongest_harmonic_infrared_bands_[cm⁻¹,km/mol]": [[842, 1039], [861, 238], [939, 198], [2183, 388], [2196, 294]], "atoms_Å": "Zn 0.000 0.000 0.000; Si -2.056 0.917 -0.719; H -2.328 0.601 -2.151; H -3.207 0.403 0.075; H -2.057 2.402 -0.591; Si 2.275 -0.620 0.457; H 2.579 -0.658 1.931; H 3.305 0.268 -0.145; H 2.516 -2.011 -0.024; Zn 0.574 0.614 2.584; Si 1.841 2.588 2.864; H 2.717 2.496 4.067; H 2.730 2.837 1.693; H 0.980 3.791 3.033; Si -0.999 -1.205 2.515; H -1.054 -1.879 1.170; H -2.403 -0.849 2.850; H -0.545 -2.263 3.463"}}, {"species": "Zn(SiH3)2", "name": "bis(silyl)zinc", "formula": "H6Si2Zn", "spin": "singlet", "starts_relaxed": {"by the learned potential": 16, "by DFT, until clearly higher": 1}, "in_PBE0-D3(BJ)": {"bonds_to_the_centre": [{"ligand": "SiH3", "count": 2, "distances_Å": {"Zn–Si": 2.372}, "bond_order": 0.58, "relaxed_force_constant_N_per_m": 128, "ligand's_intrinsic_charge_e": -0.48}], "angles_degrees": {"Si–Zn–Si": [180]}, "centre's_charge_e": {"intrinsic": 0.96, "Bader": 0.3}, "dipole_moment_D": 0.0, "highest_filled_level_eV": -6.88, "orbital_gap_eV": 5.43, "zero_point_energy_kJ_per_mol": 126.1, "entropy_at_298_K_J_per_mol_K": 337, "strongest_harmonic_infrared_bands_[cm⁻¹,km/mol]": [[365, 28], [836, 626], [940, 142], [2178, 188], [2190, 382]], "atoms_Å": "Zn 0.000 0.000 0.000; Si -0.189 -2.320 -0.456; H -0.979 -3.031 0.591; H 1.145 -2.983 -0.519; H -0.865 -2.579 -1.760; Si 0.190 2.321 0.456; H -1.098 3.038 0.228; H 1.212 2.978 -0.410; H 0.587 2.580 1.870"}}], "notes_on_the_results": {"remarks": ["The dimer is bridged by 2 SiH3."]}, "run_times": ["search over shapes, conformers and spins, with the learned potential OrbMol-v2, 2 runs (9 to 18 atoms): 17 to 194 s each on 4 vCPUs (AMD EPYC).", "PBE0-D3(BJ) relaxations and vibrations, in the DFT code (18 atoms): 1,388 s on 8 vCPUs (AMD EPYC).", "single points in four functionals, with PBE0's charges and bond orders, in the DFT code (18 atoms): 164 s on 8 vCPUs (AMD EPYC).", "PBE0-D3(BJ) relaxations and vibrations, in the DFT code (9 atoms): 103 s on 4 vCPUs (AMD EPYC).", "single points in four functionals, with PBE0's charges and bond orders, in the DFT code (9 atoms): 70 s on 4 vCPUs (AMD EPYC).", "CCSD(T) in a triple-zeta basis, and MP2 in a quadruple-zeta one, in the DFT code (18 atoms): 528 s on 32 vCPUs (AMD EPYC).", "CCSD(T) in a triple-zeta basis, and MP2 in a quadruple-zeta one, in the DFT code (9 atoms): 36 s on 8 vCPUs (AMD EPYC)."]}